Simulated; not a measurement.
{"material": "amorphous SiO₂/largely crystalline HfO₂ with an oxide layer of 50% Li and 50% Lu", "family": "dipole layers between amorphous silica and largely crystalline hafnia", "design": {"dopant": "Li", "codopant": "Lu", "share": 50}, "added_cations_1e14_per_cm2": {"Li": 3.63, "Lu": 3.63}, "method": "Learned potentials made this structure. NEP89 quenched the two films, and PET-MAD relaxed them, and then, with every mass set to 25 u, melted the middle of the stack at 5000 K, held it at 3200 K for 4.5 ps, cooled it to 1400 K in 9 ps and then to 100 K, and relaxed it. r²SCAN at 500 eV (PAW, Γ point, dipole correction) then relaxed it for up to 12 steps, towards 0.12 eV/Å. Atoms tagged 0 stayed where the potentials put them, and those tagged 2 moved as one body. The undoped stacks' and crystalline oxides' values were calculated beforehand in the DFT code, with the same PAW files. A threshold shift is the vacuum step of a blank, which is the same stack with a layer of HfO₂, less this stack's.", "check_against_measurements": "This method missed its check: for six elements, differences between mean shifts were 0.32 V off, where 0.25 was allowed and predicting no change gives 0.44. That supports a large change's direction, and not its size. The other quantities are unchecked. No measured shift was compared for Li. No measured shift was compared for Lu.", "limits": "There is no silicon channel, gate metal or fixed charge, and the layer was put at the interface by hand. The potentials have no explicit long-range electrostatics. PET-MAD's energies favour large dipoles more than r²SCAN's do, so it probably exaggerates differences between layers. The slab's free faces can set its gap. The melt's height is fixed by an assumed volume for each oxide, which the added thickness mostly repeats.", "note": "This is one small glass. Its step scatters from glass to glass by 0.6 to 1.2 V, depending on the layer, so only the mean of many is a prediction. A state's shares are as the DFT code divides it among the atoms, and another division would give other shares.", "zero_of_the_shifts": "The blank only adds HfO₂ to HfO₂, which should shift nothing, yet its vacuum step lies 0.26 ± 0.05 V from that of the stack with no layer, for an unknown cause. So the zero of these shifts is unsure by about that much, and those from the blank were mostly more negative than the measured ones.", "threshold_shift_of_all_cells_V": {"mean": -0.632, "standard_error": 0.084, "cells": 128, "mean_from_the_stack_with_no_layer": -0.367}, "r2SCAN": {"vacuum_step_hafnia_less_silica_eV": -0.01, "slab_gap_eV": 3.628, "highest_filled_state_shares": {"O": 0.91, "Si": 0.02, "Hf": 0.03, "Li": 0.0, "Lu": 0.05}, "lowest_empty_state_shares": {"O": 0.61, "Si": 0.37, "Hf": 0.0, "Li": 0.02, "Lu": 0.0}, "threshold_shift_V": -1.256, "largest_force_left_eV_per_angstrom": 0.058, "dopants": {"Li": {"effective_coordination_number": 2.85, "oxygen_bond_angstrom": 1.916, "share_of_its_oxygens_on_Si": 0.77, "share_of_its_oxygens_on_Hf": 0.38}, "Lu": {"effective_coordination_number": 5.45, "oxygen_bond_angstrom": 2.237, "share_of_its_oxygens_on_Si": 0.48, "share_of_its_oxygens_on_Hf": 0.57}}, "Si_O_Si_bridges": 41, "oxygens_on_one_Si": 14, "O_O_bonds": 0}, "structure_from_the_learned_potentials": {"cell_angstrom": [10.5, 10.5, 28.0], "elements": "O O Si O O O O O O Si Si O Si Si Si O O O Si O O O Si O O O Si Si O O Si O O O Si O Si O O Si O O O O O Si O Si O Si Si O O Si Si Si O O O O O Si O O O O Si Si O O O O Hf O O Hf Hf O O Hf O O O Hf O O O O O O O O O Hf O O O Hf Hf O O Hf O Hf O O Hf O Hf O Hf O O O Hf O Hf Hf O O O O O Hf Hf O Hf Hf Hf Hf O O O O O O Hf O O O O Hf O O Li O O Lu O Li Lu Lu O O Lu Li O O Li O", "tags": "0111101110000010111110111110000101101110001000100110001101101110110101012112212111112221121122221122211112222121211112222211211211111122112222221111111111111111", "positions_angstrom": [[4.499, 5.243, 8.044], [2.096, 2.869, 9.645], [7.328, 1.405, 15.235], [9.284, 7.209, 14.899], [0.613, 4.773, 17.15], [5.368, 9.921, 7.874], [7.759, 2.462, 14.126], [9.057, 0.277, 10.887], [9.471, 8.185, 7.762], [0.792, 3.009, 8.695], [7.914, 2.068, 6.42], [8.447, 5.785, 8.554], [2.76, 0.124, 5.68], [0.438, 2.083, 5.91], [9.034, 7.35, 9.009], [2.792, 8.955, 5.267], [2.539, 10.044, 14.085], [8.018, 8.544, 9.829], [10.375, 7.501, 11.778], [10.17, 7.112, 10.2], [9.077, 8.351, 12.203], [0.823, 3.657, 5.525], [4.116, 7.734, 10.47], [5.912, 1.374, 9.828], [6.91, 9.615, 12.145], [9.037, 2.757, 11.949], [2.239, 2.447, 11.202], [3.788, 9.513, 8.068], [1.086, 4.467, 7.976], [6.609, 2.054, 5.415], [2.963, 7.455, 6.097], [3.192, 6.257, 10.305], [4.731, 3.863, 5.79], [7.356, 4.02, 17.581], [4.539, 5.477, 9.624], [4.02, 1.155, 5.262], [7.644, 3.246, 12.744], [10.434, 9.647, 14.459], [3.963, 8.003, 12.031], [8.201, 5.135, 7.097], [9.337, 1.757, 5.667], [6.716, 5.608, 6.528], [0.926, 1.492, 11.512], [8.079, 3.522, 7.124], [2.84, 0.066, 7.299], [6.01, 0.874, 8.29], [5.423, 6.861, 9.926], [5.057, 2.26, 5.948], [9.622, 5.495, 6.326], [9.856, 1.709, 11.014], [5.218, 2.511, 10.822], [3.342, 8.028, 7.574], [1.396, 0.926, 5.22], [5.08, 5.308, 6.515], [1.268, 9.03, 13.908], [2.609, 3.868, 13.795], [7.493, 1.018, 7.611], [3.778, 1.855, 11.31], [4.899, 4.028, 10.267], [1.676, 6.366, 6.114], [7.819, 4.81, 12.96], [6.532, 9.472, 13.766], [10.007, 2.583, 9.617], [4.261, 6.503, 5.717], [3.728, 9.138, 9.691], [1.152, 8.497, 12.252], [0.707, 5.04, 6.464], [8.237, 9.349, 11.249], [0.707, 1.94, 7.492], [2.142, 3.734, 12.184], [5.08, 1.998, 7.561], [5.12, 10.284, 13.893], [9.15, 4.485, 21.241], [5.574, 9.932, 19.076], [9.139, 4.699, 15.582], [3.899, 1.898, 22.347], [7.399, 1.899, 22.349], [5.761, 1.883, 18.429], [5.648, 5.847, 22.722], [2.16, 8.682, 17.465], [2.271, 9.919, 19.075], [2.173, 7.29, 18.962], [5.637, 7.127, 18.888], [0.226, 5.988, 15.389], [0.395, 8.621, 20.965], [9.151, 3.043, 22.771], [3.898, 8.62, 20.962], [6.306, 2.706, 11.983], [7.475, 9.813, 17.156], [3.902, 5.899, 20.763], [8.216, 1.722, 16.548], [9.216, 5.085, 18.969], [7.393, 8.619, 20.964], [9.143, 9.733, 21.248], [7.396, 5.901, 20.763], [9.144, 0.599, 22.721], [2.114, 4.726, 19.142], [0.56, 6.062, 18.698], [5.646, 9.737, 21.251], [7.403, 3.37, 20.955], [2.148, 3.04, 22.765], [0.342, 0.802, 18.627], [5.44, 4.636, 19.003], [5.429, 3.494, 17.019], [7.489, 6.983, 17.057], [0.399, 5.901, 20.762], [5.651, 4.487, 21.24], [5.647, 0.602, 22.728], [0.395, 7.144, 22.351], [9.209, 10.033, 19.166], [3.897, 7.145, 22.351], [3.79, 10.06, 16.864], [9.142, 8.289, 22.776], [3.665, 4.676, 17.1], [9.275, 3.463, 17.23], [0.398, 7.336, 17.07], [7.204, 5.777, 18.596], [0.397, 1.897, 22.345], [2.146, 5.845, 22.718], [3.901, 3.369, 20.953], [2.147, 0.598, 22.718], [0.394, 0.65, 20.762], [5.768, 1.723, 15.62], [7.543, 0.726, 18.568], [7.393, 7.144, 22.352], [3.628, 5.13, 13.753], [2.121, 3.317, 17.561], [2.146, 9.732, 21.246], [3.877, 0.795, 15.145], [3.906, 6.115, 18.618], [5.843, 4.847, 15.643], [7.618, 10.414, 14.608], [2.203, 1.949, 18.993], [0.559, 9.934, 17.131], [3.904, 0.65, 20.764], [2.146, 8.288, 22.774], [4.01, 0.797, 18.616], [9.157, 2.071, 18.842], [7.394, 0.65, 20.765], [0.399, 3.37, 20.951], [5.644, 8.292, 22.78], [2.15, 4.484, 21.24], [9.147, 5.847, 22.72], [5.649, 3.045, 22.766], [8.691, 9.746, 8.103], [0.297, 6.138, 12.529], [0.487, 2.236, 17.057], [7.451, 6.009, 14.85], [1.31, 4.438, 14.558], [3.805, 9.753, 12.639], [5.808, 8.506, 17.301], [2.496, 6.522, 12.669], [6.492, 8.04, 14.485], [3.65, 2.114, 16.89], [9.276, 8.992, 16.101], [4.207, 5.768, 15.506], [1.718, 7.529, 14.545], [3.807, 7.415, 16.984], [9.754, 4.629, 12.57], [3.143, 2.437, 14.271]]}, "structure_after_r2SCAN": {"cell_angstrom": [10.5, 10.5, 28.0], "elements": "O O Si O O O O O O Si Si O Si Si Si O O O Si O O O Si O O O Si Si O O Si O O O Si O Si O O Si O O O O O Si O Si O Si Si O O Si Si Si O O O O O Si O O O O Si Si O O O O Hf O O Hf Hf O O Hf O O O Hf O O O O O O O O O Hf O O O Hf Hf O O Hf O Hf O O Hf O Hf O Hf O O O Hf O Hf Hf O O O O O Hf Hf O Hf Hf Hf Hf O O O O O O Hf O O O O Hf O O Li O O Lu O Li Lu Lu O O Lu Li O O Li O", "tags": "0111101110000010111110111110000101101110001000100110001101101110110101012112212111112221121122221122211112222121211112222211211211111122112222221111111111111111", "positions_angstrom": [[4.499, 5.243, 8.044], [2.123, 2.793, 9.579], [7.39, 1.251, 15.047], [9.338, 7.066, 14.651], [0.727, 4.51, 16.919], [5.368, 9.921, 7.874], [7.837, 2.424, 14.06], [9.034, 0.23, 10.798], [9.266, 8.124, 7.46], [0.792, 3.009, 8.695], [7.914, 2.068, 6.42], [8.447, 5.785, 8.554], [2.76, 0.124, 5.68], [0.438, 2.083, 5.91], [9.017, 7.395, 8.818], [2.792, 8.955, 5.267], [2.493, 10.082, 13.881], [8.008, 8.555, 9.636], [10.489, 7.531, 11.477], [10.294, 7.32, 9.864], [9.13, 8.248, 11.961], [0.823, 3.657, 5.525], [4.121, 7.684, 10.464], [5.948, 1.359, 9.818], [6.885, 9.416, 11.968], [9.025, 2.694, 11.854], [2.254, 2.33, 11.123], [3.788, 9.513, 8.068], [1.086, 4.467, 7.976], [6.609, 2.054, 5.415], [2.963, 7.455, 6.097], [3.187, 6.227, 10.256], [4.731, 3.863, 5.79], [7.452, 3.697, 17.41], [4.539, 5.436, 9.631], [4.02, 1.155, 5.262], [7.663, 3.177, 12.676], [10.37, 9.608, 14.239], [3.96, 7.94, 12.018], [8.201, 5.135, 7.097], [9.337, 1.757, 5.667], [6.716, 5.608, 6.528], [0.925, 1.392, 11.413], [8.079, 3.522, 7.124], [2.84, 0.066, 7.299], [6.01, 0.874, 8.29], [5.437, 6.807, 9.941], [5.057, 2.26, 5.948], [9.622, 5.495, 6.326], [9.853, 1.642, 10.947], [5.215, 2.46, 10.816], [3.342, 8.028, 7.574], [1.396, 0.926, 5.22], [5.08, 5.308, 6.515], [1.242, 9.044, 13.731], [2.746, 3.823, 13.646], [7.493, 1.018, 7.611], [3.789, 1.726, 11.236], [4.897, 3.972, 10.249], [1.676, 6.366, 6.114], [7.816, 4.755, 12.798], [6.506, 9.342, 13.592], [10.007, 2.586, 9.593], [4.261, 6.503, 5.717], [3.75, 9.109, 9.686], [1.196, 8.513, 12.08], [0.707, 5.04, 6.464], [8.243, 9.276, 11.099], [0.707, 1.94, 7.492], [2.21, 3.612, 12.082], [5.08, 1.998, 7.561], [5.099, 10.152, 13.691], [9.244, 4.152, 21.003], [5.65, 9.613, 18.832], [9.179, 4.546, 15.446], [3.992, 1.565, 22.108], [7.492, 1.566, 22.11], [5.856, 1.586, 18.236], [5.741, 5.514, 22.483], [2.252, 8.396, 17.202], [2.376, 9.598, 18.829], [2.273, 6.991, 18.701], [5.724, 6.823, 18.626], [0.21, 5.83, 15.274], [0.488, 8.288, 20.727], [9.245, 2.709, 22.532], [3.992, 8.287, 20.724], [6.281, 2.634, 11.994], [7.517, 9.599, 16.886], [3.996, 5.566, 20.524], [8.316, 1.456, 16.351], [9.314, 4.779, 18.731], [7.486, 8.286, 20.725], [9.237, 9.4, 21.01], [7.49, 5.567, 20.524], [9.238, 0.266, 22.482], [2.203, 4.426, 18.926], [0.658, 5.772, 18.492], [5.74, 9.404, 21.013], [7.496, 3.037, 20.716], [2.241, 2.707, 22.526], [0.437, 0.511, 18.4], [5.523, 4.34, 18.778], [5.513, 3.244, 16.854], [7.646, 6.764, 16.87], [0.492, 5.568, 20.523], [5.745, 4.154, 21.001], [5.741, 0.269, 22.489], [0.489, 6.811, 22.113], [9.304, 9.715, 18.896], [3.99, 6.812, 22.113], [3.87, 9.798, 16.6], [9.236, 7.955, 22.537], [3.726, 4.393, 16.882], [9.369, 3.203, 17.039], [0.405, 7.106, 16.923], [7.297, 5.491, 18.354], [0.49, 1.564, 22.107], [2.24, 5.512, 22.479], [3.994, 3.036, 20.714], [2.24, 0.265, 22.48], [0.488, 0.317, 20.523], [5.83, 1.561, 15.421], [7.631, 0.461, 18.343], [7.487, 6.811, 22.114], [3.832, 5.017, 13.542], [2.205, 3.025, 17.378], [2.24, 9.399, 21.008], [3.901, 0.649, 14.988], [3.994, 5.83, 18.386], [5.958, 4.722, 15.6], [7.622, 10.315, 14.322], [2.269, 1.641, 18.795], [0.692, 9.691, 16.868], [3.998, 0.317, 20.526], [2.24, 7.954, 22.536], [4.106, 0.482, 18.41], [9.259, 1.782, 18.636], [7.488, 0.317, 20.526], [0.492, 3.037, 20.712], [5.737, 7.958, 22.542], [2.244, 4.151, 21.001], [9.241, 5.514, 22.481], [5.743, 2.711, 22.528], [8.438, 9.644, 7.828], [0.38, 6.104, 12.096], [0.572, 1.974, 16.845], [7.491, 5.904, 14.706], [1.479, 4.643, 14.25], [3.742, 9.731, 12.453], [5.896, 8.23, 17.036], [2.483, 6.451, 12.688], [6.478, 7.941, 14.386], [3.756, 1.835, 16.762], [9.353, 8.817, 15.932], [4.298, 5.566, 15.38], [1.711, 7.584, 14.439], [3.89, 7.127, 16.723], [9.626, 4.752, 12.116], [3.147, 2.413, 14.272]]}, "run_times": ["melt and quench of 2 cells with the learned potential PET-MAD, 64 runs (160 atoms): 1,886 to 5,383 s each on 4 vCPUs (AMD EPYC, Intel Xeon).", "r²SCAN relaxation, 128 runs (160 atoms): 102 to 1,441 s each on 16 vCPUs (AMD EPYC, Intel Xeon).", "HSE06 single point, 4 runs (160 atoms): 375 to 519 s each on 16 vCPUs (AMD EPYC)."]}